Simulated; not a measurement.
{"title": "Selective deposition: a molecule's loss from a full layer of SiMe₃(NMe₂) [(dimethylamino)trimethylsilane] on a disordered RuO₂ layer on Ru(0001), with 3.8 OH per nm² (a model of ruthenium's native oxide), by H₂O [water]", "notation": "A star marks what is bound to the surface. Where an atom or a bond is called the face's, it may be the layer's.", "scope": "Only a few sorts of loss were searched, and “the by-product” is whatever leaves the layer. The co-reactant has to react within the layer. Any that splits elsewhere on the metal and diffuses in is left out. No other isomer of what leaves was searched.", "series": [{"series": "Selective deposition: a molecule's loss from a layer of SiMe₃(NMe₂) [(dimethylamino)trimethylsilane] on each surface, by H₂O [water]", "what_changes": "the surface"}, {"series": "Selective deposition: a molecule's loss from a layer of each inhibitor on a disordered RuO₂ layer on Ru(0001), with 3.8 OH per nm² (a model of ruthenium's native oxide), by H₂O [water]", "what_changes": "the inhibitor"}, {"series": "Selective deposition: a molecule's loss from a layer of SiMe₃(NMe₂) [(dimethylamino)trimethylsilane] on a disordered RuO₂ layer on Ru(0001), with 3.8 OH per nm² (a model of ruthenium's native oxide), by each co-reactant", "what_changes": "the co-reactant"}], "method": {"slab": "The slab has 3 atomic layers of the metal, of which the lowest is held at the bulk's places, under 16 formula units of RuO₂ that a learned potential cooled from 1400 K. r²SCAN+rVV10 chose the places of three split water molecules, and then relaxed shaken forms and the potential's annealed ones, until 60 further shakes gained under 0.02 eV. It carries a layer of SiC₃H₉ from SiMe₃(NMe₂), held by Si–O bonds, in place of some of the face's H (SiMe₃(NMe₂) + H* → SiC₃H₉* + C₂H₇N), with 4 in the cell, or 2.5 per nm². Learned potentials proposed that packing, and it's full by our own criterion. For each sort of loss up to three molecules were tried, from the half that the potential finds better held (or the nearest pairs, for a disulfide), and the easiest is given. A weaker one may go sooner, and the last ones later. For this record DFT relaxed all but the 25 held atoms of the slab's 180 (Ru₉₁Si₄C₁₂H₃₈O₃₅), in a periodic cell of 13.49 by 13.49 Å at 120° (1.57 nm²) that is 27.5 Å high.", "dft": "Plane-wave PAW DFT, with a cutoff of 540 eV (around which the plane waves fade out), the single k-point (0.25, 0.25), Gaussian smearing of 0.2 eV and a dipole correction. Each gas is one molecule in a box, at the same cutoff. Structures were converged on r²SCAN+rVV10's own forces, to 0.03 eV/Å unless a doubt says otherwise, by our optimiser, in which a learned potential only chooses the next point. Each energy is then a single point with a search for lower electronic states, magnetic ones included. The values in optB88-vdW, rev-vdW-DF2 and RPBE are such single points on r²SCAN+rVV10's structures, and not those methods' own minima or saddles. RPBE has no dispersion term, so can put a state that dispersion binds, as it does a large adsorbed molecule, far too high.", "search_for_poses": "The bound state is the lowest unreacted one that the searches for reactions met, so only places near the reacting sites were tried.", "search_for_reactions": "The sorts of reaction were chosen by rule, from the molecule's groups and the face's sites. Each was searched with the potential PET-MAD (PET-MAD-S 1.6, learned from r²SCAN without spin), with D3(BJ) added, from many docked starts at a few sites of each kind, by climbing from half-made bonds and by driving them. DFT followed the likeliest paths of the likeliest sorts, going by their tops and by how firmly their products are held. A product is its own path's, and a lower one may lie at another site. A saddle has a negative curvature in DFT, and was followed down on both sides. No barrier was searched for between the gas, the bound state and a path's own start. A lower path, or another reaction altogether, may exist.", "warnings": "The optimiser's points go through the program's interface for dynamics, which can warn of a trajectory's energy whenever the search jumps to an unrelated structure. A real change of electronic state at a given structure shows against its single point, and is then listed as a doubt.", "states": "All of these are r²SCAN+rVV10's, unless a key names another method. An atom's number is its place in the cell, and a bonded neighbour is any atom within about 1.3 times the sum of the covalent radii, which at a saddle can be a mere contact. Energies count from the surface before the step, with any arriving gas far away. An imaginary wavenumber is from DFT's curvature along a direction that the optimiser's model gave, so its size is a lower limit. Atoms' moments are Hirshfeld's. Where a molecule has no bound empty level, its LUMO is a state of its box. A d band's centre is taken from 10 eV below the Fermi level to 5 eV above. The dipole is the whole cell's, and is positive where its positive end is on top. Lists of vibrations hold the other atoms still, and so can give a smaller imaginary one. Positions are those of the molecule and the atoms that hold it, with the vacuum along +z."}, "known_errors": ["This method's transition states missed our check against measurements: r²SCAN+rVV10 put 18 of 19, mostly of small molecules on silicon and metals, lower against the gas than experiments do, and was off by 0.38 eV on average (76% of their mean size, or 3.7 decades in a rate at 250 °C), and rev-vdW-DF2 by 0.30 eV (59%). A second check judged r²SCAN+rVV10's mean errors by pass marks that we fixed beforehand. Its measurements are mostly of small molecules, and its desorptions mostly of weakly bound ones, near 200 K. The 55 free-energy barriers to desorption from metals were 22% off, mostly too high, which passes, but is no better than guessing one value for all (rev-vdW-DF2 was 30% off, mostly too low, and misses). Without Au and Ag r²SCAN+rVV10's error is 32%, which would miss. The 31 on bare oxides and graphite were 18% off, which passes (rev-vdW-DF2 was 29% off, and misses). The 20 prefactors of desorption were 1.5 decades off, mostly too high, which only just passes, but is no better than guessing one value for all. The 16 free-energy barriers to a first reaction on metals were 26% off, mostly too low, which misses (rev-vdW-DF2 was 26% off, mostly too low, and misses). The 14 free-energy barriers to a layer's decomposition on metals were 51% off, mostly too high, which misses, and is no better than guessing one value for all (rev-vdW-DF2 was 50% off, and misses). The worst was four times too high, in a perfect layer that left its fragments no free site, and 3 more layers gave no value. The 10 chances that a precursor reacts at a collision were 4.2 decades off, too high in 8, which misses, and is no better than guessing one value for all (rev-vdW-DF2 was 4.0 decades off, too high in 8, and misses). About half of those references are our estimates from the dose that saturates a face, whereas the calculation is for its best site. The 12 chances that H₂ or CH₄ reacts at a collision with a metal were 1.6 decades off, too high in 12, which passes (rev-vdW-DF2 was 1.0 decades off, too high in 10, and passes). The 43 full layers' densities were 27% off, which misses. On metals the outcome was right for 42 of 43 molecules that react on heating, and 18 of 27 that leave whole, which misses. Another 5 of its slowest cases hadn't ended. No rate was checked for a precursor of Mo, Ru or Hf, on a native oxide, or for any precursor on a layer.", "Outside the rates, energies are electronic ones, extrapolated to no smearing, with no zero-point, thermal or entropy terms and no spin–orbit coupling. They hold for this slab and coverage, and the slab's size wasn't varied for this case.", "The layer is one small, perfect patch, and its neighbours' rearranging adds noise to every energy. A molecule beside a gap, a step or an earlier loss may go much sooner. One that has made further bonds to the face or to its neighbours, which this layer leaves out, may go much later.", "These are calculated steps on ideal slabs, and no forecast of whether or where a film grows, even where the methods agree. A rule that we built on such steps called 22 of 50 published cases of selective deposition rightly (44%), where always saying “no selectivity” gets 25."], "doubts": ["Some of these results are doubtful; see the notes after them."], "binding": {"value": {"quantity": "adsorption energy, which is negative where it binds. With its sign turned it's the barrier to desorption, if none lies in the way of adsorption"}, "held_by": "1 bond between its O and the face's Ru and 2 hydrogen bonds between its H and the face's O", "shortest_distances_Å": {"its O to the face's Ru": 2.13, "its H to the face's O": 1.49}, "its_most_stretched_bond": "O–H, by 6%", "states": {"the surface alone": {"bonded_neighbours_Å": {"Ru76": "O122 1.89, O101 1.97, O104 2.02, O95 2.10, Ru65 2.64", "O78": "Ru94 2.02, Ru109 2.02, Ru70 2.11"}, "bader_charges_e": {"Ru76": 1.17, "O78": -0.89}, "moments_muB": {"cell": -2.37, "Ru76": -0.68, "O78": -0.01}, "work_function_eV": 4.92, "d_band_centres_from_the_fermi_level_eV": {"Ru76": -1.56}, "cell's_moment_by_method_muB": {"r²SCAN+rVV10": 2.4, "rev-vdW-DF2": 0.0, "optB88-vdW": 0.1, "RPBE": 0.5}, "dipole_e_Å": 0.3}, "the free molecule": {"bonded_neighbours_Å": {"O181": "H182 0.96, H183 0.96", "H183": "O181 0.96"}, "bader_charges_e": {"O181": -1.13, "H183": 0.57}, "homo_lumo_gap_eV": {"r²SCAN+rVV10": 7.22}}, "the bound molecule": {"bonded_neighbours_Å": {"Ru76": "O122 1.89, O101 1.96, O104 2.05, O95 2.12, O181 2.13, Ru65 2.66", "O78": "Ru94 2.02, Ru109 2.04, Ru70 2.14", "O181": "H182 0.98, H183 1.02, Ru76 2.13", "H183": "O181 1.02"}, "bader_charges_e": {"Ru76": 1.29, "O78": -0.98, "O181": -1.16, "H183": 0.65, "sum over the atoms from the gas": 0.11}, "moments_muB": {"cell": -4.01, "Ru76": -0.52, "O78": -0.01, "O181": 0.0, "H183": 0.0}, "work_function_eV": 4.94, "dipole_e_Å": 0.29}}, "vibrations": {"method": "r²SCAN+rVV10, harmonic, with imaginary wavenumbers written as negative", "moving_atoms": "H3O3", "zero_point_energy_less_the_reactants_eV": 0.12, "wavenumbers_per_cm": [3692, 3497, 2629, 1655, 1078, 923, 909, 714, 586, 559, 444, 415, 414, 408, 359, 264, 250, 184]}}, "notes_on_the_binding": ["In optB88-vdW the atoms' moments differ much from r²SCAN+rVV10's in the surface alone and the bound molecule.", "In rev-vdW-DF2 the atoms' moments differ much from r²SCAN+rVV10's in the surface alone and the bound molecule.", "In RPBE the atoms' moments differ much from r²SCAN+rVV10's in the surface alone and the bound molecule."], "reactions": [{"sort": "the group's replacement by the co-reactant", "equation": "C₃H₉OSi* + H₂O → C₃H₁₀OSi + OH*", "reacting_bonds": {"where_the_path's_search_began": "at a Ru atom bonded to five O, for the first molecule that was tried", "bonds_to_form": ["H182–O128"], "bonds_to_break": ["O181–H182"], "pairs_that_the_search_drew_together": ["O181–Ru118"], "bonds_free_to_break_or_stay": ["O128–Ru94", "O128–Ru118"]}, "outcome": "One saddle was found on the path.", "doubts": ["Some of these results are doubtful; see the notes after them."], "values": [{"quantity": "barrier, from the bound molecule to the highest saddle"}, {"quantity": "energy of the highest saddle, from the reactants apart", "eV": {"r²SCAN+rVV10": 0.25, "optB88-vdW": 0.34, "rev-vdW-DF2": 0.38, "RPBE": 0.91}, "agreement": "The slab's 3 methods with dispersion agree on the sign, and span 0.13 eV, or 52% of r²SCAN+rVV10's value. RPBE, without dispersion, has the same sign as r²SCAN+rVV10."}, {"quantity": "reaction energy with all the products on the surface, from the reactants apart", "eV": {"r²SCAN+rVV10": 0.1, "optB88-vdW": 0.22, "rev-vdW-DF2": 0.3, "RPBE": 0.83}, "agreement": "The slab's 3 methods with dispersion agree on the sign, and span 0.20 eV, or 200% of r²SCAN+rVV10's value. RPBE, without dispersion, has the same sign as r²SCAN+rVV10."}, {"quantity": "reaction energy with the by-product in the gas, from the reactants apart", "eV": {"r²SCAN+rVV10": 0.67, "optB88-vdW": 0.78, "rev-vdW-DF2": 0.57, "RPBE": -0.67}, "agreement": "The slab's 3 methods with dispersion agree on the sign, and span 0.21 eV, or 31% of r²SCAN+rVV10's value. RPBE, without dispersion, has the opposite sign to r²SCAN+rVV10."}, {"quantity": "desorption energy of the by-product, which includes the surface's relaxation afterwards, with no barrier searched for"}], "notes": ["In optB88-vdW the atoms' moments differ much from r²SCAN+rVV10's in the surface before the step, the saddle, the path's end, the adsorbed complex and the surface after the step.", "In rev-vdW-DF2 the atoms' moments differ much from r²SCAN+rVV10's in the surface before the step, the saddle, the path's end, the adsorbed complex and the surface after the step.", "In RPBE the atoms' moments differ much from r²SCAN+rVV10's in the surface before the step, the saddle, the path's end, the adsorbed complex and the surface after the step."], "states": [{"state": "the path's start", "is": "a minimum", "energy_eV": -0.5, "lengths_Å": {"H182–O128": 3.01, "O181–H182": 0.97, "O181–Ru118": 2.18, "O128–Ru94": 2.22}}, {"state": "the saddle", "is": "a saddle", "energy_eV": 0.25, "lengths_Å": {"H182–O128": 1.12, "O181–H182": 1.36, "O128–Ru94": 2.89, "O128–Ru118": 2.15}, "angles_deg": {"O181–H182–O128": 144, "Ru94–O128–H182": 141, "Ru118–O128–H182": 73}, "imaginary_wavenumber_per_cm": 449, "bonded_neighbours_Å": {"Ru94": "O77 1.95, O119 1.98, O78 2.00, O98 2.03, Ru75 2.55, Ru71 2.64, Ru51 2.95", "O128": "H182 1.12, Si129 1.71, Ru118 2.15", "O181": "H183 0.96, Ru118 2.06", "H182": "O128 1.12"}, "bader_charges_e": {"Ru94": 1.19, "Ru118": 1.78, "O128": -1.42, "O181": -1.09, "H182": 0.62}, "moments_muB": {"cell": -2.48, "Ru94": 0.06, "Ru118": 0.12, "O128": 0.0, "O181": 0.0, "H182": 0.0}, "work_function_eV": 4.94, "dipole_e_Å": 0.29}, {"state": "the path's end", "is": "a minimum", "energy_eV": 0.1, "lengths_Å": {"H182–O128": 0.97, "O181–H182": 2.95, "O181–Ru118": 1.93, "O128–Ru94": 2.56, "O128–Ru118": 2.21}, "bonded_neighbours_Å": {"Ru94": "O77 1.94, O119 1.98, O78 2.00, O98 2.04, Ru75 2.54, Ru71 2.64, Ru51 2.94", "Ru118": "O110 1.90, O113 1.91, O181 1.93, O111 1.97, O77 2.07, O128 2.21", "O128": "H182 0.97, Si129 1.76, Ru118 2.21", "O181": "H183 0.97, Ru118 1.93", "H182": "O128 0.97"}, "bader_charges_e": {"Ru94": 1.22, "Ru118": 1.84, "O128": -1.37, "O181": -0.99, "H182": 0.61}, "moments_muB": {"cell": -2.46, "Ru94": 0.13, "Ru118": -0.91, "O128": -0.01, "O181": -0.13, "H182": 0.0}, "work_function_eV": 4.77, "dipole_e_Å": 0.44}, {"state": "the surface after the step", "is": "a minimum", "lengths_Å": {"O181–Ru118": 2.07}, "bonded_neighbours_Å": {"Ru94": "O77 1.98, O119 1.99, O78 2.01, O98 2.03, O181 2.14, Ru75 2.58, Ru71 2.70, Ru51 2.89", "Ru118": "O110 1.81, O111 1.86, O77 1.90, O113 1.98, O181 2.07", "O181": "H183 0.97, Ru118 2.07, Ru94 2.14"}, "bader_charges_e": {"Ru94": 1.31, "Ru118": 1.79, "O181": -1.06}, "moments_muB": {"cell": -2.34, "Ru94": 0.03, "Ru118": 0.03, "O181": 0.01}, "work_function_eV": 4.99, "cell's_moment_by_method_muB": {"r²SCAN+rVV10": 2.3, "rev-vdW-DF2": 0.0, "optB88-vdW": 0.2, "RPBE": 0.5}, "dipole_e_Å": 0.24, "other_bonds_since_the_reactants": "Ru94–O181 formed"}, {"state": "the leaving gas", "is": "a molecule of SiC₃H₁₀O", "lengths_Å": {"H182–O128": 0.96}, "bonded_neighbours_Å": {"O128": "H182 0.96, Si129 1.66", "H182": "O128 0.96"}, "bader_charges_e": {"O128": -1.43, "H182": 0.58}, "homo_lumo_gap_eV": {"r²SCAN+rVV10": 6.59}}], "vibrations_at_its_top": {"method": "r²SCAN+rVV10, harmonic, with imaginary wavenumbers written as negative", "moving_atoms": "C3H11O2Si", "zero_point_energy_less_the_reactants_eV": 0.03, "wavenumbers_per_cm": [3778, 3119, 3110, 3108, 3100, 3094, 3091, 3016, 3014, 3004, 1750, 1451, 1446, 1442, 1433, 1428, 1423, 1383, 1273, 1266, 1223, 897, 886, 860, 846, 799, 779, 761, 739, 718, 704, 676, 609, 574, 491, 386, 290, 278, 252, 234, 224, 190, 174, 159, 153, 126, 108, 100, 71, 69, -432]}, "positions_Å": {"the saddle": "Ru51 8.07 12.52 10.18; Ru71 5.43 12.51 10.25; Ru75 6.83 10.27 10.07; O77 5.19 12.78 12.29; O78 5.09 9.92 12.20; Ru94 6.49 11.33 12.37; O98 8.04 12.65 12.22; O110 6.97 14.63 13.83; O111 3.59 13.44 14.77; O113 4.29 15.27 13.35; Ru118 5.35 13.75 14.05; O119 8.07 10.26 12.91; O128 6.04 12.03 15.13; Si129 5.03 10.87 15.87; C130 3.63 10.33 14.74; H131 3.50 11.05 13.93; H132 3.87 9.34 14.32; H133 2.72 10.28 15.33; C134 6.11 9.43 16.31; H135 6.93 9.74 16.97; H136 6.55 8.94 15.44; H137 5.52 8.68 16.84; C138 4.33 11.64 17.42; H139 5.11 11.98 18.09; H140 3.73 10.89 17.95; H141 3.69 12.49 17.18; O181 5.68 14.18 16.03; H182 6.09 12.89 15.83; H183 6.45 14.75 16.07", "the surface after the step": "O77 5.13 12.76 12.21; Ru94 6.51 11.35 12.37; O110 6.86 14.67 14.01; O111 3.82 13.65 14.92; O113 4.25 15.35 13.28; Ru118 5.31 13.77 13.81; O181 6.13 11.95 14.38; H183 6.95 12.08 14.87"}, "notes_on_the_results": {"doubts": ["The path's start lies 0.45 eV above the adsorbed complex. No path up to it was converged, so a higher saddle may lie there.", "The single point of the path's end has a force of 0.18 eV/Å, where the run that made its structure had 0.02.", "The program warned of the electronic state or energy of the path's end (lower energy magnetic state)."]}}, {"sort": "the group's removal with the co-reactant", "equation": "C₃H₉Si* + H₂O → C₃H₁₀OSi + H*", "reacting_bonds": {"where_the_path's_search_began": "with its hydrogen going to an O atom bonded to two Ru and one Si, for the first molecule that was tried", "bonds_to_form": ["Si129–O181", "H182–O128"], "bonds_to_break": ["O181–H182", "Si129–O128"]}, "outcome": "One saddle was found on the path.", "doubts": ["Some of these results are doubtful; see the notes after them."], "values": [{"quantity": "barrier, from the bound molecule to the highest saddle"}, {"quantity": "energy of the highest saddle, from the reactants apart", "eV": {"optB88-vdW": 1.16, "rev-vdW-DF2": 1.16, "RPBE": 1.75}}, {"quantity": "reaction energy with all the products on the surface, from the reactants apart", "eV": {"r²SCAN+rVV10": -0.17, "optB88-vdW": -0.13, "rev-vdW-DF2": -0.08, "RPBE": 0.04}, "agreement": "The slab's 3 methods with dispersion agree on the sign, and span 0.09 eV, or 53% of r²SCAN+rVV10's value. RPBE, without dispersion, has the opposite sign to r²SCAN+rVV10."}, {"quantity": "reaction energy with the by-product in the gas, from the reactants apart", "eV": {"r²SCAN+rVV10": 0.67, "optB88-vdW": 0.78, "rev-vdW-DF2": 0.57, "RPBE": -0.66}, "agreement": "The slab's 3 methods with dispersion agree on the sign, and span 0.21 eV, or 31% of r²SCAN+rVV10's value. RPBE, without dispersion, has the opposite sign to r²SCAN+rVV10."}, {"quantity": "desorption energy of the by-product, which includes the surface's relaxation afterwards, with no barrier searched for"}], "notes": ["In optB88-vdW the atoms' moments differ much from r²SCAN+rVV10's in the surface before the step, the saddle, the path's end, the adsorbed complex and the surface after the step.", "In rev-vdW-DF2 the atoms' moments differ much from r²SCAN+rVV10's in the surface before the step, the saddle, the path's end, the adsorbed complex and the surface after the step.", "In RPBE the atoms' moments differ much from r²SCAN+rVV10's in the surface before the step, the saddle, the path's end, the adsorbed complex and the surface after the step."], "states": [{"state": "the saddle", "is": "a saddle", "lengths_Å": {"Si129–O181": 1.94, "H182–O128": 1.09, "O181–H182": 1.36, "Si129–O128": 1.87}, "angles_deg": {"H182–O181–Si129": 74, "O128–Si129–O181": 72, "O181–H182–O128": 132, "Si129–O128–H182": 82}, "imaginary_wavenumber_per_cm": 492, "bonded_neighbours_Å": {"O128": "H182 1.09, Si129 1.87, Ru118 2.13, Ru94 2.25", "Si129": "O128 1.87, O181 1.94, C138 1.87, C134 1.88, C130 2.00", "O181": "H183 0.96, Si129 1.94", "H182": "O128 1.09"}, "bader_charges_e": {"O128": -1.32, "Si129": 3.0, "O181": -1.31, "H182": 0.63}, "moments_muB": {"cell": -2.78, "O128": 0.0, "Si129": 0.0, "O181": 0.0, "H182": 0.0}, "work_function_eV": 5.12, "dipole_e_Å": 0.13}, {"state": "the path's end", "is": "a minimum", "energy_eV": -0.17, "lengths_Å": {"Si129–O181": 1.66, "H182–O128": 0.97, "O181–H182": 2.43, "Si129–O128": 3.17}, "bonded_neighbours_Å": {"Si129": "O181 1.66, C138 1.87, C134 1.87, C130 1.87", "O181": "H183 0.96, Si129 1.66", "H182": "O128 0.97"}, "bader_charges_e": {"O128": -1.09, "Si129": 3.04, "O181": -1.45, "H182": 0.6}, "moments_muB": {"cell": -2.38, "O128": 0.0, "Si129": 0.0, "O181": 0.0, "H182": 0.0}, "work_function_eV": 5.01, "dipole_e_Å": 0.23}, {"state": "the surface after the step", "is": "a minimum", "lengths_Å": {"H182–O128": 0.97}, "bonded_neighbours_Å": {"O128": "H182 0.97, Ru118 2.07, Ru94 2.14", "H182": "O128 0.97"}, "bader_charges_e": {"O128": -1.06, "H182": 0.57}, "moments_muB": {"cell": -2.37, "O128": 0.01, "H182": 0.0}, "work_function_eV": 4.99, "cell's_moment_by_method_muB": {"r²SCAN+rVV10": 2.4, "rev-vdW-DF2": 0.0, "optB88-vdW": 0.2, "RPBE": 0.5}, "dipole_e_Å": 0.25}], "notes_on_the_results": {"doubts": ["The path's start lies 0.78 eV above the adsorbed complex. No path up to it was converged, so a higher saddle may lie there.", "Another proposed path, which might be lower, came to nothing in DFT. It reacted in another way first."]}}], "notes_on_the_results": {"doubts": ["This is one patch of 1.6 nm², whose sites differ from each other and from other patches', and it has many forms of much the same energy. Its thickness and oxygen content were set, and not calculated. In r²SCAN+rVV10 some of its Ru have weak moments, which weren't checked against a measurement.", "The layer is crowded, in that its weakest molecule gains 0.6 eV less than a lone one in r²SCAN+rVV10. Any one molecule's loss can relieve that, so a fast loss may only thin the layer."]}, "run_times": ["r²SCAN+rVV10 relaxation, with the learned potential PET-MAD choosing the steps (180 atoms): 1,370 s on 16 vCPUs (AMD EPYC).", "r²SCAN+rVV10 single point, with a search for lower electronic states, 18 runs (168 to 183 atoms): 1,123 to 5,471 s each on 16 vCPUs (AMD EPYC, Intel Xeon).", "r²SCAN+rVV10 relaxation of a molecule in the DFT code, with the learned potential PET-MAD choosing the steps, 3 runs (3 to 15 atoms): 14 to 59 s each on 8 vCPUs (AMD EPYC, Intel Xeon).", "r²SCAN+rVV10 single point of a molecule in the DFT code, with a search for lower electronic states, 3 runs (3 to 15 atoms): 15 to 71 s each on 8 vCPUs (AMD EPYC, Intel Xeon).", "search for the step's paths with the learned potential PET-MAD and D3(BJ), 2 runs (183 atoms): 5,208 to 5,276 s each on 32 vCPUs (AMD EPYC).", "a run of the DFT code that needed more memory, 21 runs (168 to 183 atoms): 1,189 to 7,851 s each on 16 vCPUs (AMD EPYC, Intel Xeon).", "r²SCAN+rVV10 search for saddles and their ends in the DFT code, with the learned potential PET-MAD choosing the steps, 2 runs (183 atoms): 4,350 to 35,249 s each on 32 vCPUs (AMD EPYC).", "r²SCAN+rVV10 relaxation, with the learned potential PET-MAD choosing the steps, 11 runs (168 to 183 atoms): 914 to 5,104 s each on 32 vCPUs (AMD EPYC, Intel Xeon).", "anneals by molecular dynamics, and relaxations with a learned potential, and not DFT, 2 runs (168 atoms): 21 to 64 s each on one shared H100.", "rev-vdW-DF2 single point of a molecule in the DFT code, with a search for lower electronic states, 3 runs (3 to 15 atoms): 9 to 88 s each on 8 vCPUs (AMD EPYC, Intel Xeon).", "optB88-vdW single point of a molecule in the DFT code, with a search for lower electronic states, 3 runs (3 to 15 atoms): 16 to 85 s each on 8 vCPUs (AMD EPYC, Intel Xeon).", "RPBE single point of a molecule in the DFT code, with a search for lower electronic states, 3 runs (3 to 15 atoms): 6 to 55 s each on 8 vCPUs (AMD EPYC, Intel Xeon).", "rev-vdW-DF2 single point, with a search for lower electronic states (180 atoms): 1,715 s on 16 vCPUs (Intel Xeon).", "optB88-vdW single point, with a search for lower electronic states (180 atoms): 1,580 s on 16 vCPUs (Intel Xeon).", "RPBE single point, with a search for lower electronic states (180 atoms): 1,010 s on 16 vCPUs (AMD EPYC).", "rev-vdW-DF2 single points on 4 structures in the DFT code, with a search for lower electronic states (183 atoms): 9,400 s on 16 vCPUs (Intel Xeon).", "optB88-vdW single points on 4 structures in the DFT code, with a search for lower electronic states, 2 runs (183 atoms): 5,211 to 7,515 s each on 16 vCPUs (Intel Xeon).", "RPBE single points on 4 structures in the DFT code, with a search for lower electronic states, 2 runs (183 atoms): 3,010 to 5,063 s each on 16 vCPUs (AMD EPYC, Intel Xeon).", "rev-vdW-DF2 single points on 4 structures in the DFT code, with a search for lower electronic states (183 atoms): 4,308 s on 32 vCPUs (Intel Xeon).", "r²SCAN+rVV10 force constants by finite differences in the DFT code, 8 runs (168 to 183 atoms): 2,134 to 12,078 s each on 32 vCPUs (AMD EPYC, Intel Xeon).", "r²SCAN+rVV10 force constants by finite differences in the DFT code, 2 runs (3 to 15 atoms): 57 to 446 s each on 8 vCPUs (AMD EPYC)."]}